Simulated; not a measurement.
{"formula": "MgZnSe2", "space_group": "P-4m2", "property": "a dopant's or impurity's charge states, levels and formation energy", "of": {"defect": "Nb on Mg's site"}, "series": ["Guests on Mg's site in MgZnSe2 (P-4m2)", "Nb on Mg's site in different crystals"], "results": {"r²SCAN+rVV10": {"method": {"name": "r²SCAN+rVV10 supercell at one k-point, searched from several starting structures in PBEsol, corrected for its size, and set against HSE06's band edges, with the energies of the states that are stable or nearly so from a larger supercell of 96 atoms", "program": "VASP 6.6.1 for the supercells and the alignment of the band edges, and our DFT code for the host's permittivities, gap in HSE06 and competing phases, with our own scripts for the search, the relaxations and the size correction", "known_error": "As it's run here, against 33 measured levels of 4d and 5d metals on a site (21 in Si or Ge), this method was 0.18 eV off on average, or 14% of the gap (35% at worst), and mostly too high, where guessing mid-gap is 26% off. Any that it didn't find in the gap (5) count as at its edge. That passed our mark. The tests of the method as it's run here weren't blind: the calculation, and our rules for which values count, were refined after results on those cases had been seen, though nothing was fitted to them. Formation energies were checked only for 8 interstitial 3d metals in Si, and were 0.43 eV (16%) from measured ones on average, and mostly too low.", "formation_energies": "They are VASP's, all lowered by 0.03 eV, which is our DFT code's difference from it on single points at a charge of +1, each with its own elements. That is because VASP's PAW files here are lighter."}, "values": {"host_band_gap_in_HSE06_eV": 2.94, "stable_charges": [3, 2, 1, 0], "transition_levels": [{"charges": "+3/+2", "above_valence_band_eV": 0.28, "below_conduction_band_eV": 2.67}, {"charges": "+2/+1", "above_valence_band_eV": 0.9, "below_conduction_band_eV": 2.04}, {"charges": "+1/0", "above_valence_band_eV": 2.54, "below_conduction_band_eV": 0.4}], "formation_energy_with_fermi_level_at_valence_band_top_eV": {"+3": -1.07, "+2": -0.79, "+1": 0.11, "0": 2.66, "-1": 5.94, "-2": 9.22}, "formation_energy_with_fermi_level_in_mid_gap_eV": 1.58, "growth_for_these_energies": {"favours_the_defect": "most", "chemical_potentials_from_elements_at_0_K_eV": {"Nb": -0.41, "Mg": -1.45}, "in_equilibrium_with": ["the phases into which the crystal would decompose, in its place", "solid NbZn₂ from the Materials Project", "solid ZnSe from the Materials Project", "solid Nb₃Se₄ from the Materials Project", "solid MgSe from the Materials Project"]}, "unpaired_electrons": {"+3": 0, "+2": 1, "+1": 2, "0": 3}, "capture_of_a_carrier": {"charge_before": 2, "captures": "electron", "zero_phonon_line_eV": 2.04, "relaxation_energy_eV": 0.33, "mean_phonon_energy_meV": 27, "huang_rhys_factor": 12.2, "classical_barrier_to_nonradiative_capture_eV": 2.25, "emission_peak_if_radiative_eV": 1.71, "emission_width_at_300_K_eV": 0.32}}, "bader_charges": {"method": "Bader's partition of r²SCAN+rVV10's density in our DFT code, on VASP's structures and spins, in units of e. They are usually much smaller than formal charges.", "by_the_cell's_charge": {"+3": {"guest": 1.8, "atom_that_it_replaces": 1.65, "nearest_neighbours": [{"element": "Se", "count": 4, "mean_charge": -0.92, "in_the_perfect_crystal": -1.25}]}, "+2": {"guest": 1.65, "atom_that_it_replaces": 1.65, "nearest_neighbours": [{"element": "Se", "count": 4, "mean_charge": -0.99, "in_the_perfect_crystal": -1.25}]}, "+1": {"guest": 1.46, "atom_that_it_replaces": 1.65, "nearest_neighbours": [{"element": "Se", "count": 4, "mean_charge": -1.06, "in_the_perfect_crystal": -1.25}]}, "0": {"guest": 1.2, "atom_that_it_replaces": 1.65, "nearest_neighbours": [{"element": "Se", "count": 4, "mean_charge": -1.12, "in_the_perfect_crystal": -1.25}]}}}, "second_code": {"method": "Our DFT code repeated the stable states in r²SCAN+rVV10 as single points on VASP's structures and spins, with its own PAW files and its own energies of the elements. It then searched each for a lower electronic state, with the spin free and the atoms held. The structures, the band edges, any change in a larger supercell and any hydrogen-like estimate are taken from the first calculation, so those aren't checked.", "levels_above_valence_band": {"(+3/+2)": {"VASP_eV": 0.28, "dft_eV": 0.27, "difference_as_percent_of_the_gap": -0.1}, "(+2/+1)": {"VASP_eV": 0.9, "dft_eV": 0.91, "difference_as_percent_of_the_gap": 0.1}, "(+1/0)": {"VASP_eV": 2.54, "dft_eV": 2.55, "difference_as_percent_of_the_gap": 0.2}}, "formation_energy_from_the_elements_in_mid_gap": {"VASP_eV": 2.65, "dft_eV": 2.62, "difference_as_percent": -1.2}, "search_by_charge": {"+3": "It found no state more than 0.05 eV lower.", "+2": "It found no state more than 0.05 eV lower.", "+1": "It found no state more than 0.05 eV lower.", "0": "It found no state more than 0.05 eV lower."}}, "g0w0": {"method": "Our DFT code ran G₀W₀ from r²SCAN, without spin–orbit coupling, on the host's own cell, with a k-mesh of 4×4×3, and on the defect's closed shells, with the supercell's 48 sites and one k-point. A closed shell's quasiparticle gives the level with the atoms held, and our own code corrects that for the cell's size, taking its charge as a point. VASP's energy of the relaxation that follows is added where an electron leaves, and subtracted where one arrives. A level that takes several electrons at once is the mean of its steps. These levels weren't converged in the cell's size or checked against measurements, and a d or f level can depend strongly on the functional from which G₀W₀ starts.", "host's_gap_eV": 3.52, "levels": {"(+3/+2)": {"r²SCAN+rVV10's_level_as_percent_of_HSE06's_gap": 9, "G₀W₀'s_level_above_its_valence_band_eV": 0.6, "as_percent_of_its_gap": 17, "steps": [{"from_charge": 3, "to_charge": 2, "G₀W₀'s_level_with_the_atoms_held_eV": 0.92, "r²SCAN+rVV10's_relaxation_energy_eV": 0.31, "change_in_a_larger_supercell_eV": -0.01}]}}}}, "HSE06": {"method": {"name": "HSE06 supercell at one k-point, with the atoms relaxed from where r²SCAN+rVV10 left them after a search in PBEsol, and corrected for its size, with r²SCAN+rVV10's changes of energy in a larger supercell of 96 atoms", "program": "Our DFT code, after the semilocal runs in VASP 6.6.1, with our own scripts for the search, the relaxations and the size correction", "known_error": "As it's run here, against 33 measured levels of 4d and 5d metals on a site (21 in Si or Ge), this method was 0.12 eV off on average, or 10% of the gap (32% at worst), and mostly too high, where guessing mid-gap is 26% off. Any that it didn't find in the gap (6) count as at its edge. That passed our mark. The tests of the method as it's run here weren't blind: the calculation, and our rules for which values count, were refined after results on those cases had been seen, though nothing was fitted to them."}, "values": {"host_band_gap_eV": 2.94, "stable_charges": [3, 2, 1, 0], "transition_levels": [{"charges": "+3/+2", "above_valence_band_eV": 0.14, "below_conduction_band_eV": 2.8}, {"charges": "+2/+1", "above_valence_band_eV": 0.81, "below_conduction_band_eV": 2.14}, {"charges": "+1/0", "above_valence_band_eV": 2.53, "below_conduction_band_eV": 0.41}]}}, "DD-RSH-CAM": {"method": {"name": "DD-RSH-CAM supercell at one k-point, with the atoms relaxed from where r²SCAN+rVV10 left them after a search in PBEsol, and corrected for its size, with r²SCAN+rVV10's changes of energy in a larger supercell of 96 atoms", "program": "Our DFT code, after the semilocal runs in VASP 6.6.1, with our own scripts for the search, the relaxations and the size correction", "known_error": "As it's run here, against 31 measured levels of 4d and 5d metals on a site (21 in Si or Ge), this method was 0.17 eV off on average, or 13% of the gap (32% at worst), and mostly too high, where guessing mid-gap is 25% off. Any that it didn't find in the gap (6) count as at its edge. That passed our mark. It gave no value for 2 more. The tests of the method as it's run here weren't blind: the calculation, and our rules for which values count, were refined after results on those cases had been seen, though nothing was fitted to them."}, "values": {"host_band_gap_eV": 3.75, "stable_charges": [3, 2, 1, 0], "transition_levels": [{"charges": "+3/+2", "above_valence_band_eV": 0.35, "below_conduction_band_eV": 3.4}, {"charges": "+2/+1", "above_valence_band_eV": 1.0, "below_conduction_band_eV": 2.75}, {"charges": "+1/0", "above_valence_band_eV": 2.94, "below_conduction_band_eV": 0.82}]}}}, "formation_energy_from_the_elements_in_mid_gap": {"about": "The guest comes from its element at 0 K, and any atom that it replaces returns to its own, so no compound limits their chemical potentials. The Fermi level is in the middle of HSE06's gap, and each method has its own lowest charge there. The elements have r²SCAN's structures and magnetic orders in each method, but for weak moments and moves worth under 0.05 eV, and any change that r²SCAN found in a larger supercell is added in each. Unless it's noted otherwise, the r²SCAN and rev-vdW-DF2 values are VASP's, shifted by our DFT code's difference from it on single points in r²SCAN. The HSE06 value comes from the same code and supercells as its levels, with no dispersion forces. The rev-vdW-DF2 value comes from single points in VASP on r²SCAN's structures and spins, at each charge within 0.5 eV of the lowest in r²SCAN. HSE06's and rev-vdW-DF2's formation energies haven't been checked against measurements. HSE06's value rests on elemental Nb, and a hybrid is poorly suited to a metal with partly filled d bands.", "r²SCAN+rVV10": {"program": "VASP, shifted towards our DFT code", "charge": 1, "energy_eV": 2.62}, "HSE06": {"program": "our DFT code", "charge": 1, "energy_eV": 2.37, "by_charge_with_fermi_level_at_valence_band_top_eV": {"+3": -0.05, "+2": 0.09, "+1": 0.9, "0": 3.43}}, "rev-vdW-DF2": {"program": "VASP, shifted towards our DFT code", "charge": 1, "energy_eV": 2.96}, "agreement": {"on_the_sign": "they agree", "spread_eV": 0.59, "spread_as_percent_of_the_mean_size": 22}}, "explaining_quantities": {"about": "These are for the first supercell, and the charges that came out stable, except those whose energy is only an estimate. Each functional relaxes from the last one's structure, and stops once it's predicted to gain under 8 meV more (16 in r²SCAN, after its first step), so distances may be a few hundredths of an Å off its own minimum, or still the last one's. One k-point can split bonds that should be equal, by as much as 6% for a soft centre in a narrow gap, and so a splitting of that size doesn't show a real distortion. A guest's move off its site may be false too. Orbitals are Kohn–Sham ones at the supercell's one k-point, which misses the band edges, and count from that functional's own valence-band top with no correction for the cell's charge, so they aren't transition levels. The nearest atoms needn't all be bonded.", "host_band_edges_on_r²SCAN+rVV10's_structure_with_the_mean_potentials_aligned": {"r²SCAN+rVV10": {"valence_band_top_eV": 0.0, "conduction_band_bottom_eV": 2.42}, "HSE06": {"valence_band_top_eV": -0.35, "conduction_band_bottom_eV": 2.6}}, "host_static_permittivity_in_r²SCAN_principal_values": [7.8, 8.1, 8.1], "r²SCAN+rVV10": {"moments_and_shares": "within VASP's atomic spheres", "nearest_atoms_of_the_replaced_atom_Å": {"Se": [2.55, 2.55, 2.55, 2.55]}, "by_charge": {"+3": {"nearest_atoms_Å": {"Se": [2.42, 2.43, 2.44, 2.44]}, "guest_off_its_site_Å": 0.01, "largest_move_of_a_host_atom_Å": 0.23, "the_cell's_moment_μB": 0, "highest_filled_orbital": {"eV": -0.35, "percent_on_the_guest": 1}, "lowest_empty_orbital": {"eV": 1.09, "percent_on_the_guest": 71}}, "+2": {"nearest_atoms_Å": {"Se": [2.48, 2.48, 2.49, 2.49]}, "guest_off_its_site_Å": 0.01, "largest_move_of_a_host_atom_Å": 0.15, "the_cell's_moment_μB": 1, "moment_on_the_guest_μB": 0.76, "highest_filled_orbital": {"eV": 0.61, "percent_on_the_guest": 67}, "lowest_empty_orbital": {"eV": 1.2, "percent_on_the_guest": 74}}, "+1": {"nearest_atoms_Å": {"Se": [2.55, 2.55, 2.55, 2.55]}, "guest_off_its_site_Å": 0.01, "largest_move_of_a_host_atom_Å": 0.07, "the_cell's_moment_μB": 2, "moment_on_the_guest_μB": 1.43, "highest_filled_orbital": {"eV": 1.03, "percent_on_the_guest": 75}, "lowest_empty_orbital": {"eV": 2.44, "percent_on_the_guest": 67}}, "0": {"nearest_atoms_Å": {"Se": [2.6, 2.6, 2.61, 2.61]}, "guest_off_its_site_Å": 0.07, "largest_move_of_a_host_atom_Å": 0.16, "the_cell's_moment_μB": 3, "moment_on_the_guest_μB": 1.91, "highest_filled_orbital": {"eV": 2.29, "percent_on_the_guest": 71}, "lowest_empty_orbital": {"eV": 2.9, "percent_on_the_guest": 67}}}}, "HSE06": {"moments_and_shares": "Hirshfeld's and Voronoi's, in our DFT code", "nearest_atoms_of_the_replaced_atom_Å": {"Se": [2.54, 2.54, 2.54, 2.54]}, "by_charge": {"+3": {"nearest_atoms_Å": {"Se": [2.41, 2.41, 2.42, 2.42]}, "guest_off_its_site_Å": 0.01, "largest_move_of_a_host_atom_Å": 0.24, "the_cell's_moment_μB": 0, "highest_filled_orbital": {"eV": -0.38, "percent_on_the_guest": 0}, "lowest_empty_orbital": {"eV": 1.71, "percent_on_the_guest": 57}}, "+2": {"nearest_atoms_Å": {"Se": [2.46, 2.46, 2.46, 2.47]}, "guest_off_its_site_Å": 0.01, "largest_move_of_a_host_atom_Å": 0.14, "the_cell's_moment_μB": 1, "moment_on_the_guest_μB": 0.82, "highest_filled_orbital": {"eV": 0.47, "percent_on_the_guest": 50}, "lowest_empty_orbital": {"eV": 1.92, "percent_on_the_guest": 60}}, "+1": {"no_atom_moved_in_this_functional": true, "nearest_atoms_Å": {"Se": [2.54, 2.54, 2.55, 2.55]}, "guest_off_its_site_Å": 0.01, "largest_move_of_a_host_atom_Å": 0.07, "the_cell's_moment_μB": 2, "moment_on_the_guest_μB": 1.63, "highest_filled_orbital": {"eV": 0.83, "percent_on_the_guest": 59}, "lowest_empty_orbital": {"eV": 3.1, "percent_on_the_guest": 50}}, "0": {"no_atom_moved_in_this_functional": true, "nearest_atoms_Å": {"Se": [2.6, 2.6, 2.6, 2.61]}, "guest_off_its_site_Å": 0.07, "largest_move_of_a_host_atom_Å": 0.16, "the_cell's_moment_μB": 3, "moment_on_the_guest_μB": 2.29, "highest_filled_orbital": {"eV": 2.29, "percent_on_the_guest": 58}, "lowest_empty_orbital": {"eV": 3.61, "percent_on_the_guest": 47}}}}, "DD-RSH-CAM": {"moments_and_shares": "Hirshfeld's and Voronoi's, in our DFT code", "nearest_atoms_of_the_replaced_atom_Å": {"Se": [2.54, 2.54, 2.54, 2.54]}, "by_charge": {"+3": {"nearest_atoms_Å": {"Se": [2.4, 2.4, 2.41, 2.41]}, "guest_off_its_site_Å": 0.01, "largest_move_of_a_host_atom_Å": 0.23, "the_cell's_moment_μB": 0, "highest_filled_orbital": {"eV": -0.4, "percent_on_the_guest": 0}, "lowest_empty_orbital": {"eV": 2.39, "percent_on_the_guest": 56}}, "+2": {"nearest_atoms_Å": {"Se": [2.46, 2.46, 2.46, 2.46]}, "guest_off_its_site_Å": 0.01, "largest_move_of_a_host_atom_Å": 0.14, "the_cell's_moment_μB": 1, "moment_on_the_guest_μB": 0.84, "highest_filled_orbital": {"eV": 0.28, "percent_on_the_guest": 44}, "lowest_empty_orbital": {"eV": 2.59, "percent_on_the_guest": 60}}, "+1": {"no_atom_moved_in_this_functional": true, "nearest_atoms_Å": {"Se": [2.54, 2.54, 2.54, 2.54]}, "guest_off_its_site_Å": 0.01, "largest_move_of_a_host_atom_Å": 0.07, "the_cell's_moment_μB": 2, "moment_on_the_guest_μB": 1.65, "highest_filled_orbital": {"eV": 0.61, "percent_on_the_guest": 54}, "lowest_empty_orbital": {"eV": 3.88, "percent_on_the_guest": 49}}, "0": {"nearest_atoms_Å": {"Se": [2.61, 2.62, 2.62, 2.62]}, "guest_off_its_site_Å": 0.1, "largest_move_of_a_host_atom_Å": 0.19, "the_cell's_moment_μB": 3, "moment_on_the_guest_μB": 2.36, "highest_filled_orbital": {"eV": 2.25, "percent_on_the_guest": 58}, "lowest_empty_orbital": {"eV": 4.41, "percent_on_the_guest": 44}}}}}, "structure": {"host": {"relaxed_in": "r²SCAN+rVV10", "relaxed_by": "our DFT code", "cell": {"a": 4.081, "c": 5.816}, "sites": [["Mg", "1a", 0, 0, 0], ["Zn", "1c", 0.5, 0.5, 0.5], ["Se", "2g", 0, 0.5, 0.2628]], "starting_structure": "an ordered model of a disordered alloy, made by putting other elements into a structure from the Materials Project or the Crystallography Open Database and relaxing it with the learned potential PET-OMat"}, "defect_in_r²SCAN+rVV10": {"supercell_vectors_Å": [[-4.081, -8.161, -5.816], [4.081, -8.161, 5.816], [-8.161, 4.081, 5.816]], "the_16_nearest_atoms_from_the_guest_by_charge_Å": {"+3": [["Se", 1.93, 0.01, -1.47], ["Se", -1.92, 0.0, -1.48], ["Se", 0.01, -1.95, 1.46], ["Se", -0.01, 1.94, 1.47], ["Mg", -4.11, 0.02, 0.06], ["Mg", 4.13, 0.0, 0.07], ["Mg", 0.0, 4.15, -0.05], ["Mg", -0.01, -4.15, -0.08], ["Zn", -2.22, -2.03, 2.97], ["Zn", 2.22, 2.0, 2.98], ["Zn", 2.01, -2.21, -2.99], ["Zn", 2.23, -2.01, 2.98], ["Zn", -2.21, 2.02, 3.01], ["Zn", -2.01, 2.23, -3.02], ["Zn", 2.04, 2.25, -2.99], ["Zn", -2.01, -2.22, -3.04]], "+2": [["Se", -1.94, 0.0, -1.54], ["Se", 1.95, 0.01, -1.54], ["Se", 0.0, -1.97, 1.52], ["Se", -0.01, 1.97, 1.53], ["Mg", -4.09, 0.01, 0.03], ["Mg", 4.09, 0.0, 0.04], ["Mg", -0.01, -4.11, -0.05], ["Mg", 0.0, 4.11, -0.03], ["Zn", 2.14, 2.02, 2.95], ["Zn", 2.01, -2.14, -2.96], ["Zn", 2.16, -2.01, 2.95], ["Zn", -2.16, -2.03, 2.94], ["Zn", -2.16, 2.02, 2.96], ["Zn", -2.02, 2.17, -2.97], ["Zn", 2.04, 2.18, -2.95], ["Zn", -2.02, -2.16, -2.99]], "+1": [["Se", -0.01, -2.04, 1.52], ["Se", 2.03, 0.0, -1.54], ["Se", -2.03, 0.0, -1.54], ["Se", -0.01, 2.04, 1.52], ["Mg", 4.1, 0.0, 0.02], ["Mg", -4.1, 0.01, 0.01], ["Mg", -0.01, -4.11, -0.04], ["Mg", 0.0, 4.11, -0.03], ["Zn", 2.08, 2.03, 2.92], ["Zn", 2.09, -2.03, 2.92], ["Zn", -2.1, -2.04, 2.92], ["Zn", 2.02, -2.09, -2.94], ["Zn", -2.09, 2.04, 2.94], ["Zn", -2.03, 2.09, -2.95], ["Zn", 2.03, 2.1, -2.94], ["Zn", -2.03, -2.09, -2.95]], "0": [["Se", -1.99, -0.02, -1.67], ["Se", 0.11, -2.02, 1.64], ["Se", 0.12, 2.01, 1.65], ["Se", 2.06, -0.02, -1.6], ["Mg", -3.97, -0.02, -0.03], ["Mg", 0.09, 3.99, 0.02], ["Mg", 0.07, -4.0, 0.02], ["Mg", 4.06, 0.0, 0.01], ["Zn", -1.97, 2.04, 2.96], ["Zn", -1.98, -2.05, 2.96], ["Zn", -1.97, 2.07, -2.97], ["Zn", -1.97, -2.1, -2.99], ["Zn", 2.1, 2.04, -2.95], ["Zn", 2.11, -2.07, -2.97], ["Zn", 2.15, -2.05, 3.0], ["Zn", 2.16, 2.05, 3.0]]}}}, "notes": {"on all the methods": ["Charges from +3 to −3 were calculated, in a supercell of 48 atoms whose images lie 10.8 Å apart. There, at one mean-value k-point, away from Γ, VASP relaxed 76 defect structures with PBEsol, and then, with r²SCAN+rVV10, the best at each charge that the defect held. A relaxation stops, often at its first step in the second functional, once it is predicted to gain under 4 meV more in the first or 8 meV in the second (16 after its first step), and that gain is counted. One that runs out of steps may have up to 50 meV left. The size correction (after Kumagai and Oba) uses a static permittivity of 7.8 to 8.1 by axis. Of the structures in PBEsol, 36 began from random distortions, at charges of +3, +2, +1, 0 and −1. Where PBEsol left other forms near the best there, the lowest few were relaxed in r²SCAN+rVV10 too. Last, ten in PBEsol began from the best structure of a nearby charge. That stage found no clearly lower state that is counted.", "Only the nearest neighbours are listed, so longer bonds may be left out.", "Every value leaves out spin–orbit coupling, which in r²SCAN+rVV10 narrows the host's gap by 0.12 eV (5%).", "The host was relaxed with its symmetry kept. On a coarser k-mesh that both codes took, VASP's gap with the supercell's PAW files differs from our DFT code's in HSE06 by −0.015 eV (−0.5%), and in DD-RSH-CAM by −0.023 eV (−0.6%).", "DD-RSH-CAM's share of exact exchange comes from the electronic permittivity in r²SCAN, and wasn't made self-consistent. Fitted to the screening in the random-phase approximation on r²SCAN's bands, its inverse range is 1.19 Å⁻¹.", "The search can still miss a lower structure. In 91 settled defects of a random sample, twelve further random starting structures at each charge that they held lowered the least energy at some Fermi level by over 0.1 eV in 11, in r²SCAN's first supercell. The median of those falls was 0.4 eV (17% of the gap), and the largest 1.9 eV. Counting unstable charges too, 27 of 424 states fell by over 0.1 eV. This record's values include no such further random structures.", "To scale any error here, 0.1 eV is 3.4% of this crystal's gap in HSE06. The tests and other runs of ours that the methods' notes cite mostly used earlier builds of the programs."], "on r²SCAN+rVV10": ["Aligned by the mean electrostatic potential, HSE06's valence-band top lies 0.35 eV below r²SCAN+rVV10's, and its conduction-band bottom 0.18 eV above r²SCAN+rVV10's, whose gap is 2.42 eV with the supercell's settings. Unless it is said below, a deep level stays put while those edges move, so its depth changes by that edge's shift.", "With r²SCAN+rVV10, VASP also relaxed the states that are stable or nearly so in a larger supercell, of 96 atoms whose images lie 14.2 Å apart, and corrected them likewise. That changed their energies by −0.02 eV at +3, −0.03 eV at +2, 0.00 eV at +1, +0.03 eV at 0 and +0.08 eV at −1. The results include those changes, while the structures and the relaxation that follows a capture are the first cell's. Any other charge takes the change of the nearest one that was repeated. Counting from the valence-band top, the first cell alone gave (+3/+2) at 0.29 eV; (+2/+1) at 0.87 eV; (+1/0) at 2.52 eV.", "No negative state was found to be stable in the gap (though the crossing (0/−1) lies only 0.34 eV inside the conduction band).", "At a charge of +3, it has 4 Se at 2.43 Å, where Mg had 4 Se at 2.55 Å. At a charge of +2, with one unpaired electron and 87% of the atoms' spin on one Nb, it has 4 Se at 2.49 Å, where Mg had 4 Se at 2.55 Å. At a charge of +1, with two unpaired electrons and 91% of the atoms' spin on one Nb, it has 4 Se at 2.55 Å, where Mg had 4 Se at 2.55 Å. At a charge of 0, with three unpaired electrons and 90% of the atoms' spin on one Nb, it has 4 Se at 2.60 Å, where Mg had 4 Se at 2.55 Å.", "These energies put the crystal 29 meV per atom above its competing phases of other formulas, which is within the functional's error, so it is taken as level with them, which narrows the chemical potentials' range or fixes them.", "At a charge of +2 the defect can capture an electron from the conduction-band bottom, which frees 2.04 eV. The atoms then move, by 2.4 amu^½ Å in mass-weighted distance, and give 0.33 eV to phonons, so the emission peaks at 1.71 eV. Of that relaxation, 0.10 eV is the correction for the cell's size, mostly for the ions' polarisation beyond it. The motion and its forces are only those within the cell. By the forces that set off that motion, the phonons' mean energy is 27 meV, and so the Huang–Rhys factor is 12. That makes the band 0.22 eV wide at half its height in the cold, and 0.32 eV at 300 K. The two states' parabolas cross 2.2 eV up, which is the classical barrier to capture without light. Any error in HSE06's gap passes into these energies. Stiff modes rule the phonons' mean energy, so the Huang–Rhys factor is a lower bound. This isn't the light of a transition within Nb's own d or f shells, which wasn't calculated. In our tests of an earlier version of this method in GaN, emission peaks were 0.15 to 0.9 eV too low, or 4 to 26% of its gap.", "Where Nb has a partly filled d or f shell, its levels are less sure, since r²SCAN misplaces such a shell. That near the valence-band top, and at so high a charge, (+3/+2) may not lie in the gap at all, given the error of the correction for the cell's size.", "With the Fermi level at the valence-band top, the formation energy is 13.36 eV at a charge of −3. By these runs that charge is never stable, and in a larger cell the defect may not keep it.", "With the Fermi level less than 0.40 eV above the valence-band top its energy is below zero, so it would form until it had pushed the Fermi level back.", "The size correction reaches 2.3 eV in the first supercell, so the energy at a charge of +3 is less sure. The level (+3/+2) lies inside r²SCAN's own valence band, and would leave the gap if it moved with that edge to HSE06's. HSE06 often makes so wide a gap too narrow, by a few tenths of an eV or, in the widest, by over 2 eV, so levels may lie further from one edge or both than is given, and one just inside the true gap may be missed. The edges' error also passes into the formation energies of charged states, and of those with a shallow or localised carrier.", "The chemical potentials rest on energies at 0 K in r²SCAN+rVV10, by our DFT code, of the elements, the host and any competing phases, each relaxed within its symmetry and searched for lower magnetic states in small cells. Those phases were picked from lists of known and predicted crystals by earlier calculations and learned potentials' estimates, so one may have been missed. Unmeasured cells that seem to be only the host with a little of the guest weren't counted."], "on HSE06": ["Our DFT code then relaxed the perfect cell and seven of the defect's structures in HSE06, on the same lattice but without dispersion forces. The perfect cell's atoms moved by up to 0.01 Å, which gained 0.00 eV, and the defect's structures were given the same moves beforehand. The valence-band top and the gap of 2.94 eV are HSE06's by our DFT code for the crystal's own cell, whose atoms were relaxed likewise, but on a k-mesh and with its symmetry kept. That hardly changed the gap.", "At each structure's end our DFT code searched for a lower electronic state, with the net spin free. The atoms were held in that search, so it can miss a state that is lower only once they have moved. For the states that count it found none more than 0.03 eV lower.", "With r²SCAN+rVV10, VASP also relaxed the states that are stable or nearly so in a larger supercell, of 96 atoms whose images lie 14.2 Å apart, and corrected them likewise. That changed their energies by −0.02 eV at +3, −0.03 eV at +2, 0.00 eV at +1, +0.03 eV at 0 and +0.08 eV at −1. HSE06 wasn't run in that cell, and its energies at those charges are given the same changes. Any other charge takes the change of the nearest one that was repeated.", "No negative state was found to be stable in the gap (though the crossing (0/−1) lies only 0.41 eV inside the conduction band).", "Counting from the valence-band top, the study from r²SCAN+rVV10's energies, in the same gap, has (+3/+2) at 0.27 eV; (+2/+1) at 0.90 eV; (+1/0) at 2.54 eV.", "At a charge of +3, it has 4 Se at 2.41 Å, where Mg had 4 Se at 2.55 Å. At a charge of +2, with one unpaired electron and 82% of the atoms' spin on one Nb, it has 4 Se at 2.46 Å, where Mg had 4 Se at 2.55 Å. At a charge of +1, with two unpaired electrons and 81% of the atoms' spin on one Nb, it has 4 Se at 2.55 Å, where Mg had 4 Se at 2.55 Å. At a charge of 0, with three unpaired electrons and 76% of the atoms' spin on one Nb, it has 4 Se at 2.60 Å, where Mg had 4 Se at 2.55 Å.", "The defect's own relaxation in HSE06 gained 0.01 eV at +3, 0.00 eV at +2, 0.00 eV at +1, 0.00 eV at 0, 0.00 eV at −1, 0.01 eV at −2 and 0.02 eV at −3.", "Of that relaxation, 0.11 eV is the correction for the cell's size, mostly for the ions' polarisation beyond it. The motion and its forces are only those within the cell. By the forces that set off that motion, the phonons' mean energy is 28 meV, and so the Huang–Rhys factor is 15. That makes the band 0.25 eV wide at half its height in the cold, and 0.36 eV at 300 K. The two states' parabolas cross 1.9 eV up, which is the classical barrier to capture without light. Any error in HSE06's gap passes into these energies. Stiff modes rule the phonons' mean energy, so the Huang–Rhys factor is a lower bound. This isn't the light of a transition within Nb's own d or f shells, which wasn't calculated. This hybrid's light, as it's calculated here, wasn't checked against measurement.", "Where Nb has a partly filled d or f shell, its levels are less sure, since its starting structures and spins come from semilocal functionals, and a hybrid too can misplace such a shell. That near the valence-band top, and at so high a charge, (+3/+2) may not lie in the gap at all, given the error of the correction for the cell's size.", "HSE06 often makes so wide a gap too narrow, by a few tenths of an eV or, in the widest, by over 2 eV, so levels may lie further from one edge or both than is given, and one just inside the true gap may be missed."], "on DD-RSH-CAM": ["Our DFT code then relaxed the perfect cell and seven of the defect's structures in DD-RSH-CAM, on the same lattice but without dispersion forces. The perfect cell's atoms moved by up to 0.02 Å, which gained 0.04 eV, and the defect's structures were given the same moves beforehand. The valence-band top and the gap of 3.75 eV are DD-RSH-CAM's by our DFT code for the crystal's own cell, whose atoms were relaxed likewise, but on a k-mesh and with its symmetry kept. That widened the gap by 0.01 eV. DD-RSH-CAM's share of exact exchange falls from 100% at short range to 19% at long range, which is the inverse of the crystal's electronic permittivity, and is half way between at 0.4 Å.", "At each structure's end our DFT code searched for a lower electronic state, with the net spin free. The atoms were held in that search, so it can miss a state that is lower only once they have moved. For the states that count it found none more than 0.03 eV lower.", "With r²SCAN+rVV10, VASP also relaxed the states that are stable or nearly so in a larger supercell, of 96 atoms whose images lie 14.2 Å apart, and corrected them likewise. That changed their energies by −0.02 eV at +3, −0.03 eV at +2, 0.00 eV at +1, +0.03 eV at 0 and +0.08 eV at −1. DD-RSH-CAM wasn't run in that cell, and its energies at those charges are given the same changes. Any other charge takes the change of the nearest one that was repeated.", "No negative state was found to be stable in the gap (though the crossing (0/−1) lies only 0.11 eV inside the conduction band).", "Counting from the valence-band top, the study from r²SCAN+rVV10's energies, in HSE06's gap of 2.9 eV, has (+3/+2) at 0.27 eV; (+2/+1) at 0.90 eV; (+1/0) at 2.54 eV. That puts (+3/+2) 2.67 eV, (+2/+1) 2.04 eV and (+1/0) 0.40 eV below HSE06's conduction-band bottom.", "At a charge of +3, it has 4 Se at 2.41 Å, where Mg had 4 Se at 2.54 Å. At a charge of +2, with one unpaired electron and 84% of the atoms' spin on one Nb, it has 4 Se at 2.46 Å, where Mg had 4 Se at 2.54 Å. At a charge of +1, with two unpaired electrons and 83% of the atoms' spin on one Nb, it has 4 Se at 2.54 Å, where Mg had 4 Se at 2.54 Å. At a charge of 0, with three unpaired electrons and 79% of the atoms' spin on one Nb, it has 4 Se at 2.62 Å, where Mg had 4 Se at 2.54 Å.", "The defect's own relaxation in DD-RSH-CAM gained 0.01 eV at +3, 0.00 eV at +2, 0.00 eV at +1, 0.01 eV at 0, 0.01 eV at −1, 0.02 eV at −2 and 0.02 eV at −3.", "Of that relaxation, 0.11 eV is the correction for the cell's size, mostly for the ions' polarisation beyond it. The motion and its forces are only those within the cell. By the forces that set off that motion, the phonons' mean energy is 28 meV, and so the Huang–Rhys factor is 15. That makes the band 0.26 eV wide at half its height in the cold, and 0.37 eV at 300 K. The two states' parabolas cross 3.1 eV up, which is the classical barrier to capture without light. Any error in DD-RSH-CAM's gap passes into these energies. Stiff modes rule the phonons' mean energy, so the Huang–Rhys factor is a lower bound. This isn't the light of a transition within Nb's own d or f shells, which wasn't calculated. This hybrid's light, as it's calculated here, wasn't checked against measurement.", "Where Nb has a partly filled d or f shell, its levels are less sure, since its starting structures and spins come from semilocal functionals, and a hybrid too can misplace such a shell."]}, "run_times": ["HSE06 single point, with a search for lower states, in our DFT code, 2 runs (48 atoms): 129 to 331 s each on 8 vCPUs (AMD EPYC, Intel Xeon).", "HSE06 relaxation, with a search for lower states, in our DFT code, 8 runs (48 atoms): 86 to 1,781 s each on 8 vCPUs (AMD EPYC, Intel Xeon).", "HSE06 band edges of the host in our DFT code (4 atoms): 5 s on 16 vCPUs (AMD EPYC).", "HSE06 relaxation of the host's own cell in our DFT code (4 atoms): 27 s on 8 vCPUs (Intel Xeon).", "HSE06 band edges of the host in our DFT code (4 atoms): 19 s on 8 vCPUs (Intel Xeon).", "DD-RSH-CAM single point, with a search for lower states, in our DFT code, 2 runs (48 atoms): 221 to 233 s each on 8 vCPUs (AMD EPYC).", "DD-RSH-CAM relaxation, with a search for lower states, in our DFT code, 8 runs (48 atoms): 173 to 1,729 s each on 8 vCPUs (AMD EPYC, Intel Xeon).", "DD-RSH-CAM band edges of the host in our DFT code (4 atoms): 6 s on 16 vCPUs (AMD EPYC).", "DD-RSH-CAM relaxation of the host's own cell in our DFT code (4 atoms): 16 s on 8 vCPUs (Intel Xeon).", "DD-RSH-CAM band edges of the host in our DFT code (4 atoms): 14 s on 8 vCPUs (Intel Xeon).", "HSE06 single point of a reference in our DFT code, 2 runs (1 to 2 atoms): 17 to 20 s each on 8 vCPUs (AMD EPYC).", "r²SCAN+rVV10 single point, with a search for lower states, in our DFT code, 5 runs (48 atoms): 41 to 271 s each on 8 vCPUs (AMD EPYC, Intel Xeon).", "r²SCAN+rVV10 single point of a reference in our DFT code, 2 runs (1 to 2 atoms): 3 to 5 s each on 8 vCPUs (AMD EPYC, Intel Xeon).", "G₀W₀ of the host in our DFT code (4 atoms): 22 s on 16 vCPUs (Intel Xeon).", "G₀W₀ of a doped supercell in our DFT code (48 atoms): 46 s on 16 vCPUs (AMD EPYC)."]}